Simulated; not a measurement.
{"what": "Decomposition of Co(EtCp)2 in the gas", "formula": "CoC14H18", "abbreviations": {"EtCp": "ethylcyclopentadienyl, C7H9"}, "about": "The first step by which one uncharged molecule falls into two, in the gas, which competes with atomic layer deposition. Routes of several steps, chains of radicals, reactions between molecules and those on surfaces weren't searched, and any of them can be far faster. The molecule is a precursor, a co-reactant or a possible by-product of a cycle that deposits a conductor, and may never have been made. Formulas show which atoms are joined, and no multiple bonds.", "method": {"program": "The DFT code, in Gaussian basis sets, with all electrons and scalar relativity (X2C), but for the values that are marked as in plane waves.", "search": "The learned potential OrbMol-v2 searched each species' shapes, conformers and spins. It also ranked the breaking of every bond outside a ring, and the usual eliminations, in which an atom or group moves through a ring of up to six to another that then leaves. It sought the saddles of up to six with low products. DFT followed the loss of each ligand from a metal, and what the potential found likeliest of the rest. Retro-ene steps, those that break two bonds of a ring, and most within one alkyl group weren't searched.", "structures": "The lowest few forms of each low spin, and the saddles, were relaxed in PBE0-D3(BJ), which also gave the harmonic vibrations. That used x2c-TZVPPall on C and H, and the energies' basis on other atoms.", "energies": "Single points on those structures, each with a search for lower electronic states, in x2c-TZVPPall (quadruple zeta from K on) with added diffuse functions, and with no counterpoise correction. Open shells are unrestricted, and so is a singlet where that lowers it. Each species has the spin that is lowest in ωB97M-V, which is the main method, and a saddle has the molecule's. ωB97M(2) is a double hybrid, which can fail badly for a partly filled d shell.", "plane_waves": "Four functionals that are used on metals' surfaces are shown for comparison, and enter no rate. They are PAW single points on the same structures and spins, with 10 Å or more between periodic images, and cutoffs centred on 510 or 570 eV. RPBE has no dispersion, and optB88-vdW is close kin to rev-vdW-DF2, so their agreement shows little.", "thermal_terms": "An ideal gas of rigid rotors with unscaled harmonic vibrations, in one conformer. The entropy of modes under about 100 cm⁻¹ is damped by Grimme's formula. All the methods share these terms, and the spin–orbit shift.", "charges_and_bond_orders": "Intrinsic charges come from the DFT code's own form of intrinsic atomic orbitals, and bond orders are Wiberg–Mayer indices in similar orbitals.", "rates": "A channel with a saddle has transition-state theory's rate, with no tunnelling. One without is a rough ceiling, as no path was calculated: the equilibrium constant, times the rate at which its products would rejoin at every collision of hard spheres 5 Å across. That ceiling and kT/h cap every channel. A barrier to rejoining, a change of spin or the need to line up can make the real rate lower by powers of ten. Each is then slowed to 100 Pa of N2 by Lindemann and Hinshelwood's formula, with strong collisions and harmonic states. They're forward rates alone, and an error of 10 kJ/mol changes one 8-fold at 300 °C. The shared entropies' error can be tenfold too, and isn't in the spread."}, "check_against_measurements": "On 36 measured main-group bond enthalpies (nearly all to H, halogens or alkyls, and none of them to Ga or In), ωB97M-V is off by a mean of 10 kJ/mol (3.1%), and passes the marks that were set beforehand. On 30 measured transition metals' bond enthalpies (nearly all to F, Cl or methyl, and none of them to Zr or Hf), ωB97M-V is off by a mean of 18 kJ/mol (4.8%), and passes the marks that were set beforehand. A check on 9 measured activation energies (of β-hydride elimination from alkyls of B, Al and Ga, and of the decay of SiH4, Si2H6 and GeH4) missed its marks, as only 5 gave a saddle in PBE0. With ωB97M-V added for such saddles, 9 of the same cases give one, and ωB97M-V is off by a mean of 10 kJ/mol (6.3%), and most on Si2H6, whose saddle lies under its products. Its changes between like molecules are 83% off, and too few are clear for a verdict. Those had too few cases like this molecule's fastest channel to check it. Against 5 measured rates of silanes' and aluminium alkyls' eliminations at high pressure, the rates were off by a mean factor of 18.1 in ωB97M-V, 19.8 in PBE0-D3(BJ) and 86.0 in r²SCAN-D4. As free-energy barriers, in ωB97M-V, 8 differences between them of over 0.2 eV (0.68 on average) were 29% off, and 100% had the right sign. So ωB97M-V missed our pass mark (tenfold, with differences under 50% off and 85% right in sign). No transition metal's rate was checked, nor the slowing at low pressure.", "searched": {"starts_of_the_molecule": 74, "channels_ranked_by_the_learned_potential": 29, "saddles_sought": 6, "saddles_that_it_found": 6}, "doubts": ["Some of these results are doubtful; see the notes after them."], "channels": [{"reaction": "Co(EtCp)2 → Co(cyclo[C(CH2)CHCHCHCH])(EtCp) + CH3", "how": "a covalent bond breaks", "products_less_the_molecule": {"enthalpy_at_298_K_kJ_per_mol": {"ωB97M-V": 290.5, "PBE0-D3(BJ)": 272.6, "r²SCAN-D4": 218.5, "ωB97M(2)": 178.5}, "agreement": "They agree on its sign, and span 112 kJ/mol, or 39% of ωB97M-V's.", "the_same_in_plane_waves": {"rev-vdW-DF2": 213.9, "r²SCAN+rVV10": 220.3, "optB88-vdW": 213.3, "RPBE": 187.9}, "PBE0-D3(BJ)_entropy_at_298_K_and_1_bar_J_per_mol_K": 149}, "ceiling_on_the_forward_rate_at_300_°C": {"log10_per_s_in_100_Pa_of_N2": {"ωB97M-V": -8.6, "PBE0-D3(BJ)": -7.0, "r²SCAN-D4": -2.0, "ωB97M(2)": 1.6}, "in_ωB97M-V": {"at_high_pressure": {"log10_per_s": -8.6, "Arrhenius_energy_kJ_per_mol": 291, "log10_of_the_prefactor_per_s": 17.9}, "log10_of_the_share_of_10_Pa_of_this_reactant_that_this_step_alone_would_split_at_equilibrium": -7.3}}}, {"reaction": "Co(EtCp)2 → Co(EtCp) + EtCp", "how": "a ligand leaves the metal", "products_less_the_molecule": {"enthalpy_at_298_K_kJ_per_mol": {"ωB97M-V": 352.4, "PBE0-D3(BJ)": 348.1, "r²SCAN-D4": 389.2, "ωB97M(2)": 467.6}, "agreement": "They agree on its sign, and span 120 kJ/mol, or 34% of ωB97M-V's.", "the_same_in_plane_waves": {"rev-vdW-DF2": 404.3, "r²SCAN+rVV10": 395.9, "optB88-vdW": 396.9, "RPBE": 318.7}, "PBE0-D3(BJ)_entropy_at_298_K_and_1_bar_J_per_mol_K": 223}, "ceiling_on_the_forward_rate_at_300_°C": {"log10_per_s_in_100_Pa_of_N2": {"ωB97M-V": -10.7, "PBE0-D3(BJ)": -10.3, "r²SCAN-D4": -14.1, "ωB97M(2)": -21.2}, "in_ωB97M-V": {"at_high_pressure": {"log10_per_s": -10.7, "Arrhenius_energy_kJ_per_mol": 350, "log10_of_the_prefactor_per_s": 21.2}, "log10_of_the_share_of_10_Pa_of_this_reactant_that_this_step_alone_would_split_at_equilibrium": -8.2}}}, {"reaction": "Co(EtCp)2 → Co(EtCp)(CH3) + cyclo[C(CH2)CHCHCHCH]", "how": "C moves from C to Co, in a form in which a ligand has partly or wholly let go of the metal", "products_less_the_molecule": {"enthalpy_at_298_K_kJ_per_mol": {"ωB97M-V": 256.6, "PBE0-D3(BJ)": 259.5, "r²SCAN-D4": 295.7, "ωB97M(2)": 396.9}, "agreement": "They agree on its sign, and span 140 kJ/mol, or 55% of ωB97M-V's.", "the_same_in_plane_waves": {"rev-vdW-DF2": 339.9, "r²SCAN+rVV10": 302.8, "optB88-vdW": 325.0, "RPBE": 244.4}, "PBE0-D3(BJ)_entropy_at_298_K_and_1_bar_J_per_mol_K": 225}, "spin": "Reaching the products' lowest spins needs a change of spin, whose crossing wasn't calculated.", "saddle": {"notes": "It's the lowest of 32 tries with the learned potential, refined in PBE0-D3(BJ). Only the potential's own saddle, which lies close by, was followed downhill to both sides. At the saddle these bonds of the molecule are already open: Co–C (3.70 Å), Co–C (3.70 Å). So it may join an isomer of the molecule to a complex of the products. The opening's own barrier wasn't calculated, which makes the rate a ceiling for this route, and another molecule's saddle may be of another kind.", "over_the_molecule": {"enthalpy_at_298_K_kJ_per_mol": {"ωB97M-V": 261.2, "PBE0-D3(BJ)": 252.0, "r²SCAN-D4": 241.9, "ωB97M(2)": 278.9}, "agreement": "They agree on its sign, and span 37 kJ/mol, or 14% of ωB97M-V's.", "the_same_in_plane_waves": {"rev-vdW-DF2": 232.4, "r²SCAN+rVV10": 243.7, "optB88-vdW": 227.6, "RPBE": 228.1}, "PBE0-D3(BJ)_entropy_at_298_K_and_1_bar_J_per_mol_K": 9}, "in_PBE0-D3(BJ)": {"imaginary_wavenumber_cm⁻¹": 363, "breaking": [{"bond": "C–C", "length_Å": 1.957, "PBE0_order": 0.62}, {"bond": "Co–C", "length_Å": 2.812, "PBE0_order": 0.03}], "forming": [{"bond": "Co–C", "length_Å": 2.086, "PBE0_order": 0.34}], "atoms_Å": "Co 0.000 0.000 0.000; C -1.322 -2.273 2.566; H -0.315 -1.858 2.654; H -1.673 -2.524 3.567; H -1.250 -3.203 1.999; C -2.255 -1.280 1.893; H -2.335 -0.376 2.502; H -3.264 -1.705 1.845; C -1.834 -0.878 0.518; C -1.187 -1.665 -0.458; H -0.868 -2.689 -0.340; C -1.003 -0.874 -1.638; H -0.518 -1.205 -2.544; C -1.522 0.405 -1.398; H -1.507 1.245 -2.073; C -1.980 0.422 -0.048; H -2.357 1.288 0.478; C 1.870 -0.899 -0.217; H 2.943 -0.761 -0.132; H 1.659 -1.066 -1.273; H 1.603 -1.772 0.381; C 1.813 0.840 0.679; H 2.458 1.335 -0.038; H 2.364 0.446 1.525; C 0.624 1.582 1.036; C 0.155 2.791 0.382; H 0.464 3.118 -0.601; C -0.710 3.420 1.226; H -1.234 4.344 1.025; C -0.816 2.653 2.440; H -1.430 2.915 3.291; C -0.014 1.556 2.342; H 0.152 0.799 3.095"}}, "ceiling_on_the_forward_rate_at_300_°C": {"log10_per_s_in_100_Pa_of_N2": {"ωB97M-V": -10.4, "PBE0-D3(BJ)": -9.6, "r²SCAN-D4": -8.7, "ωB97M(2)": -14.7}, "in_ωB97M-V": {"at_high_pressure": {"log10_per_s": -10.4, "Arrhenius_energy_kJ_per_mol": 263, "log10_of_the_prefactor_per_s": 13.5}, "log10_of_the_share_of_10_Pa_of_this_reactant_that_this_step_alone_would_split_at_equilibrium": -3.8}}}, {"reaction": "Co(EtCp)2 → Co + [CH3][CH2][C]1[CH][CH][CH][CH]1[CH]1[CH][CH][CH][C]1[CH2][CH3]", "how": "C moves from Co to C, in a form in which a ligand has partly or wholly let go of the metal", "products_less_the_molecule": {"enthalpy_at_298_K_kJ_per_mol": {"ωB97M-V": 378.0, "PBE0-D3(BJ)": 391.2, "r²SCAN-D4": 481.5, "ωB97M(2)": 549.2}, "agreement": "They agree on its sign, and span 171 kJ/mol, or 45% of ωB97M-V's.", "the_same_in_plane_waves": {"rev-vdW-DF2": 502.5, "r²SCAN+rVV10": 491.1, "optB88-vdW": 480.6, "RPBE": 430.1}, "spin–orbit_shift_within_those_kJ_per_mol (only degenerate radicals' and atoms' first-order lowering)": -9.6, "PBE0-D3(BJ)_entropy_at_298_K_and_1_bar_J_per_mol_K": 156}, "spin": "Reaching the products' lowest spins needs a change of spin, whose crossing wasn't calculated.", "saddle": {"notes": "It's the lowest of 32 tries with the learned potential, refined in PBE0-D3(BJ). Only the potential's own saddle, which lies close by, was followed downhill to both sides. At the saddle these bonds of the molecule are already open: Co–C (3.15 Å). So it may join an isomer of the molecule to a complex of the products. The opening's own barrier wasn't calculated, which makes the rate a ceiling for this route, and another molecule's saddle may be of another kind. In ωB97M-V's enthalpy it lies below the separate products.", "over_the_molecule": {"enthalpy_at_298_K_kJ_per_mol": {"ωB97M-V": 292.8, "PBE0-D3(BJ)": 270.1, "r²SCAN-D4": 266.8, "ωB97M(2)": 318.2}, "agreement": "They agree on its sign, and span 51 kJ/mol, or 18% of ωB97M-V's.", "the_same_in_plane_waves": {"rev-vdW-DF2": 252.5, "r²SCAN+rVV10": 267.5, "optB88-vdW": 250.8, "RPBE": 249.0}, "PBE0-D3(BJ)_entropy_at_298_K_and_1_bar_J_per_mol_K": -1}, "in_PBE0-D3(BJ)": {"imaginary_wavenumber_cm⁻¹": 493, "breaking": [{"bond": "Co–C", "length_Å": 2.262, "PBE0_order": 0.1}, {"bond": "Co–C", "length_Å": 2.584, "PBE0_order": 0.08}], "forming": [{"bond": "C–C", "length_Å": 1.953, "PBE0_order": 0.56}], "atoms_Å": "Co 0.000 0.000 0.000; C 3.337 1.381 -1.275; H 3.895 2.047 -1.934; H 4.061 0.817 -0.685; H 2.787 0.670 -1.896; C 2.387 2.165 -0.388; H 1.733 2.784 -1.010; H 2.960 2.874 0.224; C 1.551 1.323 0.514; C 0.369 1.842 1.259; H 0.380 2.835 1.711; C -0.080 0.712 2.050; H -0.934 0.722 2.709; C 0.806 -0.365 1.881; H 0.733 -1.315 2.390; C 1.825 0.014 0.955; H 2.647 -0.603 0.627; C -3.037 4.505 1.124; H -3.445 5.094 1.948; H -3.749 4.532 0.298; H -2.122 4.997 0.786; C -2.764 3.068 1.554; H -3.689 2.610 1.915; H -2.078 3.083 2.412; C -2.195 2.217 0.471; C -0.881 2.426 -0.124; H -0.485 3.424 -0.276; C -0.729 1.412 -1.183; H -0.141 1.553 -2.080; C -1.770 0.479 -0.987; H -2.045 -0.291 -1.697; C -2.671 1.029 0.013; H -3.566 0.534 0.368"}}, "ceiling_on_the_forward_rate_at_300_°C": {"log10_per_s_in_100_Pa_of_N2": {"ωB97M-V": -16.7, "PBE0-D3(BJ)": -17.9, "r²SCAN-D4": -26.2, "ωB97M(2)": -32.3}, "in_ωB97M-V": {"at_high_pressure": {"log10_per_s": -16.7, "Arrhenius_energy_kJ_per_mol": 373, "log10_of_the_prefactor_per_s": 17.3}, "log10_of_the_share_of_10_Pa_of_this_reactant_that_this_step_alone_would_split_at_equilibrium": -11.2}}}, {"reaction": "Co(EtCp)2 → Co + [CH3][CH2][C]1[CH][CH][CH]([CH]2[CH][CH][CH][C]2[CH2][CH3])[CH]1", "how": "C moves from Co to C, in a form in which a ligand has partly or wholly let go of the metal", "products_less_the_molecule": {"enthalpy_at_298_K_kJ_per_mol": {"ωB97M-V": 378.4, "PBE0-D3(BJ)": 391.8, "r²SCAN-D4": 482.4, "ωB97M(2)": 549.3}, "agreement": "They agree on its sign, and span 171 kJ/mol, or 45% of ωB97M-V's.", "the_same_in_plane_waves": {"rev-vdW-DF2": 502.7, "r²SCAN+rVV10": 492.1, "optB88-vdW": 480.5, "RPBE": 427.7}, "spin–orbit_shift_within_those_kJ_per_mol (only degenerate radicals' and atoms' first-order lowering)": -9.6, "PBE0-D3(BJ)_entropy_at_298_K_and_1_bar_J_per_mol_K": 156}, "spin": "Reaching the products' lowest spins needs a change of spin, whose crossing wasn't calculated.", "saddle": {"notes": "It's the lowest of 32 tries with the learned potential, refined in PBE0-D3(BJ). Only the potential's own saddle, which lies close by, was followed downhill to both sides. At the saddle these bonds of the molecule are already open: Co–C (2.90 Å), Co–C (3.16 Å). So it may join an isomer of the molecule to a complex of the products. The opening's own barrier wasn't calculated, which makes the rate a ceiling for this route, and another molecule's saddle may be of another kind. In ωB97M-V's enthalpy it lies below the separate products.", "over_the_molecule": {"enthalpy_at_298_K_kJ_per_mol": {"ωB97M-V": 296.6, "PBE0-D3(BJ)": 272.1, "r²SCAN-D4": 268.4, "ωB97M(2)": 316.4}, "agreement": "They agree on its sign, and span 48 kJ/mol, or 16% of ωB97M-V's.", "the_same_in_plane_waves": {"rev-vdW-DF2": 255.0, "r²SCAN+rVV10": 269.5, "optB88-vdW": 252.7, "RPBE": 252.0}, "PBE0-D3(BJ)_entropy_at_298_K_and_1_bar_J_per_mol_K": -3}, "in_PBE0-D3(BJ)": {"imaginary_wavenumber_cm⁻¹": 491, "breaking": [{"bond": "Co–C", "length_Å": 2.265, "PBE0_order": 0.1}, {"bond": "Co–C", "length_Å": 2.576, "PBE0_order": 0.08}], "forming": [{"bond": "C–C", "length_Å": 1.953, "PBE0_order": 0.57}], "atoms_Å": "Co 0.000 0.000 0.000; C 3.958 2.081 -1.290; H 4.350 3.094 -1.402; H 4.709 1.481 -0.772; H 3.832 1.664 -2.291; C 2.637 2.090 -0.529; H 1.917 2.697 -1.085; H 2.774 2.572 0.442; C 2.070 0.730 -0.311; C 1.863 0.126 0.944; H 2.045 0.618 1.890; C 1.445 -1.227 0.766; H 1.231 -1.943 1.545; C 1.333 -1.451 -0.617; H 1.056 -2.384 -1.084; C 1.796 -0.250 -1.357; H 2.497 -0.335 -2.185; C -0.156 4.572 -2.428; H -0.401 5.602 -2.164; H -0.435 4.416 -3.472; H 0.928 4.462 -2.355; C -0.877 3.593 -1.519; H -1.956 3.779 -1.560; H -0.593 3.782 -0.476; C -0.626 2.156 -1.828; C 0.293 1.637 -2.689; H 1.008 2.201 -3.271; C 0.314 0.190 -2.550; H 0.604 -0.445 -3.380; C -0.879 -0.156 -1.749; H -1.438 -1.075 -1.864; C -1.342 1.057 -1.191; H -2.301 1.179 -0.699"}}, "ceiling_on_the_forward_rate_at_300_°C": {"log10_per_s_in_100_Pa_of_N2": {"ωB97M-V": -16.8, "PBE0-D3(BJ)": -18.0, "r²SCAN-D4": -26.2, "ωB97M(2)": -32.3}, "in_ωB97M-V": {"at_high_pressure": {"log10_per_s": -16.8, "Arrhenius_energy_kJ_per_mol": 373, "log10_of_the_prefactor_per_s": 17.3}, "log10_of_the_share_of_10_Pa_of_this_reactant_that_this_step_alone_would_split_at_equilibrium": -11.2}}}], "these_channels_together": {"conditions": "10 Pa of the vapour in 100 Pa of N2. In ωB97M-V at 300 °C the fastest is Co(EtCp)2 → Co(cyclo[C(CH2)CHCHCHCH])(EtCp) + CH3, which has only a ceiling. It's for single molecules, with no oligomer counted.", "fastest_of_them_at_300_°C": "the same in every method", "log10_of_the_ceiling_on_the_forward_rate_per_s": {"100 °C": {"ωB97M-V": -22.7, "PBE0-D3(BJ)": -20.3, "r²SCAN-D4": -12.7, "ωB97M(2)": -7.1}, "200 °C": {"ωB97M-V": -14.2, "PBE0-D3(BJ)": -12.2, "r²SCAN-D4": -6.2, "ωB97M(2)": -1.8}, "300 °C": {"ωB97M-V": -8.6, "PBE0-D3(BJ)": -7.0, "r²SCAN-D4": -2.0, "ωB97M(2)": 1.6}, "400 °C": {"ωB97M-V": -4.6, "PBE0-D3(BJ)": -3.3, "r²SCAN-D4": 0.9, "ωB97M(2)": 4.0}}, "spread_across_methods_in_powers_of_ten": {"100 °C": 15.5, "200 °C": 12.3, "300 °C": 10.2, "400 °C": 8.7}, "°C_at_which_the_ceiling_on_the_forward_rate_reaches_0.01_per_s": {"ωB97M-V": 490, "PBE0-D3(BJ)": 445, "r²SCAN-D4": 300, "ωB97M(2)": 195}, "°C_at_which_Co(EtCp)2 → Co(cyclo[C(CH2)CHCHCHCH])(EtCp) + CH3_alone_would_split_1%_of_10_Pa_of_its_reactant_at_equilibrium": {"ωB97M-V": 675, "PBE0-D3(BJ)": 620, "r²SCAN-D4": 440, "ωB97M(2)": 315}}, "species": [{"species": "Co(EtCp)2", "spin_in_ωB97M-V": "doublet", "spins_relaxed_in_DFT": ["doublet", "quartet"], "other_low_spins'_electronic_energies_over_it_kJ_per_mol": {"quartet": {"ωB97M-V": 18.5, "PBE0-D3(BJ)": 21.3, "r²SCAN-D4": 62.9, "ωB97M(2)": 144.6}}, "in_PBE0-D3(BJ)": {"ligands": [{"ligand": "EtCp", "count": 2, "distances_Å": {"Co–C": [2.071, 2.088, 2.105, 2.121, 2.134]}, "summed_bond_order": 1.22, "intrinsic_charge_e": -0.46}], "centre's_charge_e": {"intrinsic": 0.92, "Bader": 0.74}, "dipole_moment_D": 0.59, "highest_filled_level_eV": -4.26, "orbital_gap_eV": 3.22, "zero_point_energy_kJ_per_mol": 736.6, "entropy_at_298_K_J_per_mol_K": 504, "atoms_Å": "Co 0.000 0.000 0.000; C 1.285 -1.206 -3.381; H 1.704 -0.295 -2.952; H 2.063 -1.696 -3.969; H 0.489 -0.913 -4.068; C 0.764 -2.130 -2.294; H 1.594 -2.486 -1.678; H 0.335 -3.027 -2.757; C -0.272 -1.519 -1.407; C -1.157 -0.458 -1.734; H -1.135 0.132 -2.636; C -1.969 -0.217 -0.606; H -2.709 0.562 -0.512; C -1.678 -1.212 0.383; H -2.143 -1.293 1.352; C -0.646 -2.017 -0.115; H -0.170 -2.838 0.399; C 3.234 -1.853 0.800; H 4.076 -2.459 0.464; H 2.319 -2.429 0.653; H 3.353 -1.690 1.873; C 3.176 -0.537 0.045; H 3.152 -0.726 -1.032; H 4.100 0.024 0.225; C 2.019 0.336 0.410; C 1.526 1.423 -0.386; H 1.877 1.684 -1.372; C 0.470 2.028 0.307; H -0.146 2.840 -0.045; C 0.314 1.337 1.552; H -0.428 1.559 2.304; C 1.316 0.349 1.643; H 1.448 -0.346 2.457"}}, {"species": "Co(EtCp)", "spin_in_ωB97M-V": "triplet", "spins_relaxed_in_DFT": ["triplet", "quintet"], "other_low_spins'_electronic_energies_over_it_kJ_per_mol": {"quintet": {"ωB97M-V": 26.2, "PBE0-D3(BJ)": 8.7, "r²SCAN-D4": 10.9, "ωB97M(2)": 49.5}}, "in_PBE0-D3(BJ)": {"ligands": [{"ligand": "EtCp", "count": 1, "distances_Å": {"Co–C": [2.083, 2.084, 2.084, 2.087, 2.09]}, "summed_bond_order": 1.21, "intrinsic_charge_e": -0.81}], "centre's_charge_e": {"intrinsic": 0.81, "Bader": 0.59}, "atoms_Å": "Co 0.000 0.000 0.000; C -0.668 -1.733 3.125; H -1.160 -2.057 4.044; H 0.357 -2.107 3.146; H -0.619 -0.641 3.133; C -1.412 -2.229 1.895; H -2.438 -1.849 1.909; H -1.495 -3.321 1.944; C -0.777 -1.846 0.596; C -1.465 -1.372 -0.560; H -2.531 -1.208 -0.628; C -0.518 -1.212 -1.618; H -0.737 -0.895 -2.626; C 0.758 -1.587 -1.117; H 1.681 -1.598 -1.677; C 0.603 -1.979 0.248; H 1.385 -2.358 0.888"}}, {"species": "EtCp", "spin_in_ωB97M-V": "doublet", "in_PBE0-D3(BJ)": {"bond_lengths_Å": {"C–H": [1.08, 1.09, 1.1], "C–C": [1.35, 1.39, 1.4, 1.46, 1.48, 1.52]}, "atoms_Å": "C 0.000 0.000 0.000; H -0.843 0.594 -0.357; H 0.036 -0.917 -0.590; H 0.913 0.562 -0.199; C -0.134 -0.306 1.480; H -0.119 0.625 2.061; H 0.746 -0.861 1.832; C -1.345 -1.070 1.862; C -1.663 -1.466 3.232; H -1.051 -1.243 4.094; C -2.834 -2.144 3.212; H -3.352 -2.575 4.056; C -3.292 -2.197 1.829; H -4.203 -2.675 1.494; C -2.373 -1.539 1.029; H -2.433 -1.409 -0.040"}}, {"species": "Co(cyclo[C(CH2)CHCHCHCH])(EtCp)", "spin_in_ωB97M-V": "singlet", "spins_relaxed_in_DFT": ["singlet", "triplet"], "other_low_spins'_electronic_energies_over_it_kJ_per_mol": {"triplet": {"ωB97M-V": 37.3, "PBE0-D3(BJ)": 36.9, "r²SCAN-D4": 75.2, "ωB97M(2)": 230.6}}, "in_PBE0-D3(BJ)": {"ligands": [{"ligand": "cyclo[C(CH2)CHCHCHCH]", "count": 1, "distances_Å": {"Co–C": [1.971, 1.971, 2.026, 2.027]}, "summed_bond_order": 1.58, "intrinsic_charge_e": -0.51}, {"ligand": "EtCp", "count": 1, "distances_Å": {"Co–C": [2.027, 2.029, 2.051, 2.062, 2.074]}, "summed_bond_order": 1.25, "intrinsic_charge_e": -0.37}], "centre's_charge_e": {"intrinsic": 0.87, "Bader": 0.68}, "atoms_Å": "Co 0.000 0.000 0.000; C 0.739 -2.622 -2.149; H 1.014 -2.369 -3.164; H 1.172 -3.513 -1.715; C -0.119 -1.853 -1.450; C -0.709 -0.565 -1.811; H -0.516 -0.048 -2.740; C -1.740 -0.216 -0.900; H -2.450 0.588 -1.012; C -1.625 -1.095 0.214; H -2.233 -1.084 1.105; C -0.528 -1.957 -0.051; H -0.173 -2.714 0.633; C 3.374 -1.842 0.554; H 4.133 -2.473 0.091; H 2.480 -2.452 0.698; H 3.744 -1.542 1.537; C 3.070 -0.641 -0.321; H 2.739 -0.996 -1.305; H 3.985 -0.063 -0.489; C 2.021 0.264 0.232; C 1.430 1.369 -0.437; H 1.666 1.688 -1.441; C 0.456 1.968 0.413; H -0.160 2.819 0.168; C 0.423 1.229 1.617; H -0.225 1.407 2.460; C 1.362 0.169 1.494; H 1.537 -0.596 2.234"}}, {"species": "CH3", "spin_in_ωB97M-V": "doublet", "in_PBE0-D3(BJ)": {"bond_lengths_Å": {"C–H": [1.08]}, "atoms_Å": "C 0.000 0.000 0.000; H 0.208 0.568 0.894; H -0.318 -1.029 0.076; H 0.110 0.460 -0.970"}}, {"species": "Co(EtCp)(CH3)", "spin_in_ωB97M-V": "quartet", "spins_relaxed_in_DFT": ["doublet", "quartet"], "other_low_spins'_electronic_energies_over_it_kJ_per_mol": {"broken-symmetry doublet": {"ωB97M-V": 63.1, "PBE0-D3(BJ)": 61.3, "r²SCAN-D4": 30.1, "ωB97M(2)": 3.9}}, "in_PBE0-D3(BJ)": {"ligands": [{"ligand": "CH3", "count": 1, "distances_Å": {"Co–C": [1.968]}, "summed_bond_order": 0.73, "intrinsic_charge_e": -0.51}, {"ligand": "EtCp", "count": 1, "distances_Å": {"Co–C": [2.17, 2.173, 2.231, 2.241, 2.294]}, "summed_bond_order": 0.83, "intrinsic_charge_e": -0.63}], "centre's_charge_e": {"intrinsic": 1.14, "Bader": 0.91}, "atoms_Å": "Co 0.000 0.000 0.000; C -0.708 -1.807 -0.324; H 0.023 -2.419 -0.863; H -0.918 -2.313 0.625; H -1.632 -1.805 -0.906; C -2.042 0.883 -3.151; H -1.738 -0.139 -2.915; H -1.266 1.326 -3.777; H -2.957 0.839 -3.745; C -2.261 1.690 -1.882; H -2.570 2.707 -2.149; H -3.092 1.266 -1.312; C -1.064 1.775 -0.990; C 0.296 1.741 -1.380; H 0.660 1.629 -2.390; C 1.105 1.859 -0.222; H 2.183 1.883 -0.202; C 0.242 1.960 0.899; H 0.545 2.076 1.929; C -1.091 1.900 0.420; H -1.984 1.935 1.026"}}, {"species": "cyclo[C(CH2)CHCHCHCH]", "spin_in_ωB97M-V": "singlet", "in_PBE0-D3(BJ)": {"bond_lengths_Å": {"C–H": [1.08], "C–C": [1.34, 1.35, 1.47]}, "atoms_Å": "C 0.000 0.000 0.000; H 0.631 -0.708 0.524; H 0.177 0.136 -1.060; C -0.958 0.679 0.636; C -1.875 1.660 0.051; H -1.878 1.952 -0.988; C -2.681 2.106 1.033; H -3.470 2.838 0.933; C -2.323 1.437 2.288; H -2.811 1.609 3.237; C -1.302 0.590 2.058; H -0.804 -0.052 2.769"}}, {"species": "Co", "spin_in_ωB97M-V": "quartet", "spins_relaxed_in_DFT": ["doublet", "quartet"], "other_low_spins'_electronic_energies_over_it_kJ_per_mol": {"broken-symmetry doublet": {"ωB97M-V": 61.5, "PBE0-D3(BJ)": 53.2, "r²SCAN-D4": 45.7, "ωB97M(2)": 50.2}}}, {"species": "[CH3][CH2][C]1[CH][CH][CH][CH]1[CH]1[CH][CH][CH][C]1[CH2][CH3]", "spin_in_ωB97M-V": "singlet", "in_PBE0-D3(BJ)": {"bond_lengths_Å": {"C–H": [1.08, 1.09, 1.1], "C–C": [1.34, 1.46, 1.49, 1.5, 1.51, 1.52, 1.54]}, "atoms_Å": "C 0.000 0.000 0.000; H -0.240 0.477 -0.952; H -0.863 0.111 0.658; H 0.834 0.546 0.445; C 0.347 -1.464 -0.197; H 0.539 -1.932 0.776; H -0.528 -1.994 -0.595; C 1.509 -1.706 -1.093; C 2.288 -0.810 -1.724; H 2.187 0.266 -1.672; C 3.306 -1.506 -2.505; H 4.053 -1.015 -3.115; C 3.164 -2.829 -2.343; H 3.750 -3.615 -2.797; C 2.031 -3.086 -1.400; H 2.448 -3.482 -0.461; C 1.006 -4.120 -1.898; H 0.147 -4.096 -1.212; C 1.549 -5.516 -1.932; H 2.008 -5.999 -1.080; C 1.364 -6.033 -3.153; H 1.641 -7.028 -3.473; C 0.714 -5.041 -4.003; H 0.451 -5.203 -5.039; C 0.504 -3.910 -3.305; C -0.120 -2.643 -3.771; H 0.606 -1.832 -3.650; H -0.948 -2.383 -3.100; C -0.617 -2.680 -5.204; H -1.369 -3.458 -5.345; H -1.064 -1.725 -5.484; H 0.203 -2.879 -5.897"}}, {"species": "[CH3][CH2][C]1[CH][CH][CH]([CH]2[CH][CH][CH][C]2[CH2][CH3])[CH]1", "spin_in_ωB97M-V": "singlet", "in_PBE0-D3(BJ)": {"bond_lengths_Å": {"C–H": [1.08, 1.09, 1.1], "C–C": [1.34, 1.46, 1.47, 1.49, 1.5, 1.51, 1.52, 1.54]}, "atoms_Å": "C 0.000 0.000 0.000; H -0.761 0.537 -0.567; H -0.403 -0.982 0.258; H 0.859 -0.156 -0.656; C 0.396 0.770 1.245; H 0.763 1.765 0.969; H -0.489 0.956 1.865; C 1.426 0.098 2.088; C 1.905 0.644 3.363; H 1.552 1.572 3.796; C 2.820 -0.178 3.892; H 3.343 -0.061 4.831; C 3.032 -1.338 2.971; H 4.048 -1.268 2.553; C 2.933 -2.718 3.651; H 2.927 -3.477 2.856; C 4.078 -2.998 4.574; H 5.115 -2.937 4.273; C 3.605 -3.328 5.783; H 4.197 -3.595 6.649; C 2.149 -3.280 5.755; H 1.507 -3.499 6.599; C 1.723 -2.919 4.532; C 0.314 -2.755 4.085; H 0.162 -1.726 3.744; H -0.342 -2.902 4.947; C -0.089 -3.709 2.965; H 0.031 -4.749 3.274; H -1.132 -3.557 2.681; H 0.522 -3.550 2.075; C 2.060 -1.066 1.866; H 1.936 -1.715 1.011"}}], "relaxed_again_in_plane_waves": {"method": "From the same search, relaxed in rev-vdW-DF2 with the spin held, and with vibrations by finite differences. Its entropy is harmonic, at 1 bar, with softer modes raised to 50 cm⁻¹.", "species": [{"species": "Co(EtCp)2", "in_rev-vdW-DF2": {"spin": "doublet", "entropy_at_298_K_J_per_mol_K": 528, "wavenumbers_cm⁻¹_(imaginary_as_negative)": "27 55 82 94 136 144 180 200 209 226 235 244 259 302 332 341 361 394 414 434 569 577 596 620 664 719 746 756 765 772 778 784 816 819 833 854 860 881 887 952 965 1011 1014 1015 1018 1025 1034 1039 1043 1046 1061 1182 1196 1224 1233 1246 1249 1299 1304 1310 1337 1349 1357 1358 1361 1404 1409 1424 1436 1444 1444 1445 1455 1462 1463 2906 2934 2944 2946 2951 2972 3010 3013 3016 3016 3119 3120 3125 3126 3134 3141 3143 3149"}}]}, "notes_on_the_results": {"doubts": ["The energy of Co(EtCp)2 → Co(cyclo[C(CH2)CHCHCHCH])(EtCp) + CH3 by ωB97M(2) lies 40 kJ/mol outside the other functionals' 238 to 310 (all electronic). Either side may be wrong.", "The energy of Co(EtCp)2 → Co(EtCp) + EtCp by ωB97M(2) lies 78 kJ/mol outside the other functionals' 361 to 403 (all electronic). Either side may be wrong.", "The energy of Co(EtCp)2 → Co(EtCp)(CH3) + cyclo[C(CH2)CHCHCHCH] by ωB97M(2) lies 101 kJ/mol outside the other functionals' 272 to 311 (all electronic). Either side may be wrong.", "The energy of Co(EtCp)2 → Co + [CH3][CH2][C]1[CH][CH][CH][CH]1[CH]1[CH][CH][CH][C]1[CH2][CH3] by ωB97M(2) lies 68 kJ/mol outside the other functionals' 386 to 489 (all electronic). Either side may be wrong.", "In ωB97M-V, the saddle of Co(EtCp)2 → Co + [CH3][CH2][C]1[CH][CH][CH][CH]1[CH]1[CH][CH][CH][C]1[CH2][CH3] is a mixture of spins (⟨S²⟩ is 1.06, against 0.75 for a pure doublet), and its energy isn't corrected for that.", "The energy of Co(EtCp)2 → Co + [CH3][CH2][C]1[CH][CH][CH]([CH]2[CH][CH][CH][C]2[CH2][CH3])[CH]1 by ωB97M(2) lies 67 kJ/mol outside the other functionals' 386 to 490 (all electronic). Either side may be wrong.", "In ωB97M-V, the saddle of Co(EtCp)2 → Co + [CH3][CH2][C]1[CH][CH][CH]([CH]2[CH][CH][CH][C]2[CH2][CH3])[CH]1 is a mixture of spins (⟨S²⟩ is 1.01, against 0.75 for a pure doublet), and its energy isn't corrected for that.", "In ωB97M-V the quartet of Co(EtCp)2 is only 18 kJ/mol higher, which is too little to be sure of its spin."]}, "run_times": ["search over shapes, conformers and spins, with the learned potential OrbMol-v2, 4 runs (29 to 33 atoms): 178 to 315 s each on 16 vCPUs (AMD EPYC).", "rev-vdW-DF2 relaxations and vibrations in plane waves, in the DFT code (33 atoms): 3,714 s on 16 vCPUs (AMD EPYC).", "single points in four functionals in plane waves, in the DFT code, 10 runs (29 to 33 atoms): 107 to 204 s each on 16 vCPUs (AMD EPYC).", "PBE0-D3(BJ) relaxations and vibrations, in the DFT code, 4 runs (29 to 33 atoms): 121 to 2,900 s each on 16 vCPUs (AMD EPYC).", "single points in four functionals, with PBE0's charges and bond orders, in the DFT code, 9 runs (29 to 33 atoms): 106 to 782 s each on 16 vCPUs (AMD EPYC).", "survey of the ways to fall apart, with the learned potential OrbMol-v2 (33 atoms): 101 s on 16 vCPUs (AMD EPYC).", "search over shapes, conformers and spins, with the learned potential OrbMol-v2, 5 runs (4 to 21 atoms): 16 to 225 s each on 4 vCPUs (AMD EPYC).", "PBE0-D3(BJ) relaxations and vibrations, in the DFT code, 3 runs (16 to 21 atoms): 66 to 1,180 s each on 8 vCPUs (AMD EPYC).", "single points in four functionals, with PBE0's charges and bond orders, in the DFT code, 5 runs (16 to 21 atoms): 60 to 557 s each on 8 vCPUs (AMD EPYC).", "single points in four functionals in plane waves, in the DFT code, 6 runs (1 to 21 atoms): 67 to 499 s each on 8 vCPUs (AMD EPYC).", "PBE0-D3(BJ) relaxations and vibrations, in the DFT code, 3 runs (1 to 12 atoms): 8 to 39 s each on 4 vCPUs (AMD EPYC).", "single points in four functionals, with PBE0's charges and bond orders, in the DFT code, 4 runs (1 to 12 atoms): 8 to 63 s each on 4 vCPUs (AMD EPYC).", "search for a saddle point, with the learned potential OrbMol-v2, 6 runs (33 atoms): 459 to 1,359 s each on 16 vCPUs (AMD EPYC, Intel Xeon).", "PBE0-D3(BJ) saddle search and vibrations, in the DFT code, 3 runs (33 atoms): 537 to 655 s each on 16 vCPUs (AMD EPYC)."]}